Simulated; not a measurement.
{"formula": "Rh2MnGe", "space_group": "I4/mmm", "property": "relaxed structure and ground state", "method": {"name": "OFR2", "program": "VASP 6.6.1", "in_general": "The crystal is relaxed with density functional theory in VASP, a plane-wave PAW code, using OFR2, a meta-GGA functional that takes the density's Laplacian in place of the orbitals' kinetic energy, with spin. DFT starts from a learned potential's guess (PET-MAD or PET-OMat) where that lies near the starting structure, and from the starting structure too where the guess goes far. A few collinear magnetic orders are tried wherever a moment survives, and the relaxation keeps the starting symmetry unless such an order lowers it. All this is at 0 K, for perfectly ordered crystals, without zero-point energy, spin–orbit coupling, a Hubbard U or long-range dispersion forces. VASP gives the energies, forces and stresses, and our own optimiser moves the atoms and the cell, with the stress corrected for the finite cutoff. In our tests 14 of 17 magnets with up to four atoms gave a result, for 4 to 38 core-hours each, and most larger ones hadn't after three hours on 16 CPUs. Its stress missed its energy's slope by enough to move the volumes of elemental H, Mn and Fe by 4 to 5%, and its forces on Zr were noisy by up to 0.08 eV/Å. Two elements that it doesn't take here converged in it to energies that seem too low by over 0.1 eV per atom, and a compound could do the same.", "caveats": ["In our tests this functional took one or more elements, which it isn't run on, to energies that seem too low by over 0.1 eV per atom. A compound could do the same."]}, "values": {"volume_Å3_per_atom": 13.46, "density_g_per_cm3": 10.28, "formation_energy_eV_per_atom": -0.452, "band_gap_eV": 0.0, "magnetic_order": "antiferromagnetic", "net_spin_moment_μB_per_formula_unit": 0.0, "largest_atomic_spin_moment_μB": 3.58}, "structure": {"cell": {"a": 4.002, "c": 6.724}, "sites": [["Rh", "4d", 0, 0.5, 0.25], ["Mn", "2a", 0, 0, 0], ["Ge", "2b", 0, 0, 0.5]], "relaxed_in": "OFR2", "starting_structure": "a calculated one from the Materials Project", "before_relaxation": {"space_group": "Fm-3m", "cell": {"a": 6.041}, "sites": [["Rh", "8c", 0.25, 0.25, 0.25], ["Mn", "4a", 0, 0, 0], ["Ge", "4b", 0.5, 0.5, 0.5]]}}, "notes_on_the_results": {"notes": ["Relaxed Rh₂MnGe: space group I4/mmm, 4 atoms in the primitive cell, 13.46 Å³ per atom, 10.28 g/cm³", "The crystal began in space group Fm-3m with 4 atoms in the primitive cell, and lost some of that symmetry.", "Neighbours: Rh has 4 Mn at 2.61 Å, 4 Ge at 2.61 Å and 4 Rh at 2.83 Å [cuboctahedron]. Mn has 8 Rh at 2.61 Å and 4 Ge at 2.83 Å [cuboctahedron]. Ge has 8 Rh at 2.61 Å and 4 Mn at 2.83 Å [cuboctahedron].", "Formation energy: −0.452 eV per atom, from fcc Rh (space group Fm-3m), antiferromagnetic γ-Mn (space group I4/mmm, not its usual form) and Ge (space group Fd-3m).", "Magnetism: antiferromagnetic, with no net moment. Spins are parallel out to 4.00 Å, and opposed in all of the Mn–Mn pairs at 4.39 Å and in none at 5.66 Å. The spins form alternating (001) layers, 3.4 Å apart. In the usual cubic axes of the undistorted crystal, they are (100) layers. The moments within atomic spheres, whose radii are about 0.4 of each atom's shortest bond and so grow with it, are Mn ±3.58, Ge ±0.05 μB.", "This is the lowest state found from six collinear starts. On the structure relaxed from parallel spins, rougher runs with fewer k-points give the states these energies in meV per Mn, by the share of Mn–Mn pairs that are opposed: parallel, 0; 1/4 at 4.25 Å and half at 6.01 Å, +61; 2/3 at 4.25 Å and 1/3 at 6.01 Å, +82; this order (2/3 at 4.25 Å and none at 6.01 Å), +86. With each relaxed and with the full k-points, this state lies 54 meV per Mn below parallel spins. The list leaves out further states, from +97 up.", "This order ends lower than in the list, after a relaxation that strains the crystal by up to 11.3%.", "Band gap (OFR2): none, so it is a metal. Its electrons could fill whole bands, but these overlap the next by at least 1.07 eV. The density of states at the Fermi level, averaged over about 0.1 eV, is 0.25 per eV per atom."]}, "run_times": {"this_calculation": ["VASP, OFR2 single point, 8 runs (spin-polarised, light settings): from 81 s (4 atoms, 5×5×5 k-mesh) to 6.0 min (8 atoms, 256 k-points) on 4 vCPUs (AMD EPYC), summing to 24 min.", "VASP, OFR2 single point, 4 runs (spin-polarised): from 5.6 min to 18 min (both of those: 8 atoms, 392 k-points) on 16 vCPUs (AMD EPYC), summing to 38 min.", "The learned potential PET-OMat, finite-difference Hessian to precondition DFT's relaxation, 7 runs: from 7 s (4 atoms) to 10 s (8 atoms) on 4 vCPUs (AMD EPYC), summing to 57 s.", "VASP, OFR2 relaxation, 7 runs (spin-polarised): from 4.5 min (4 atoms, 7×7×7 k-mesh, 3 steps) to 24 min (8 atoms, 245 k-points, 8 steps) on 16 vCPUs, summing to 1.9 h.", "VASP, OFR2 single point with band energies (8 atoms, 392 k-points, bands at 123 k-points, spin-polarised): 11 min on 16 vCPUs (AMD EPYC).", "Together these used 45 vCPU-hours."]}}